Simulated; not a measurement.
{"formula": "BaZnAs2", "space_group": "I4/mmm", "property": "orbital make-up of the electronic states", "method": {"name": "r²SCAN+rVV10, with Löwdin's projections of the states", "program": "our DFT code", "known_error": "In our tests on 61 crystals, our DFT code and VASP agreed within 0.05 eV on a centre and 1 point on a share nine times in ten, but another choice of orbitals often changes a share by 10 to 60% of itself, and typically moves a centre by 0.1 eV, or by 0.3 for an early metal's d and 0.7 for a metal's p."}, "notes": ["Our DFT code projects the states on free atoms' orbitals, made orthogonal by Löwdin's method, and our own script averages over energy, so counts and shares are approximate.", "A shell's centre is the mean energy of the middle 80% of its filled states, over all its element's atoms, and its marks are the means around their 10% and 90% points. Its count includes its share of the bonds, so a formally empty shell has one too.", "In our tests against measurement (in arXiv:1505.05245 and arXiv:2007.11150), r²SCAN put the d states of Zn and Cd 1.6 to 3.2 eV too high.", "Energies are from the Fermi level, and states are counted down to −17 eV. A shell may have gaps between its marks, so its centre is a mean and needn't be a level. Weight in a distant band can pull a mark far out, and the centre too.", "Densities of states are of both spins, and are converged to about 5%, except beside narrow peaks and in dips. Those at the Fermi level are averaged over about 0.1 eV, so beside a steep edge they take in its tail.", "The rest of the states lies in shells that aren't named, such as most elements' outer s, or in no orbital, as between the atoms. Most metals' empty p shells aren't projected on, so their neighbours' counts and shares take in part of that weight.", "The empty d shell of Ba is projected on for the shares, and not for the counts.", "The d shell of Ba is wide enough to take in part of the neighbours' states, so its weight at the Fermi level can be too high.", "These states are calculated without spin–orbit coupling, which would split Ba 5p."], "caution": "The crystal's structure or ground state is in some doubt; see the notes after the results.", "values": {"filled_shells": {"Ba 5p": {"electrons_per_atom": 6.0, "centre_eV": -13.26, "lower_mark_eV": -13.7, "upper_mark_eV": -12.0}, "Zn 3d": {"electrons_per_atom": 10.0, "centre_eV": -7.48, "lower_mark_eV": -7.8, "upper_mark_eV": -7.2}, "As 4s": {"electrons_per_atom": 1.8, "centre_eV": -10.33, "lower_mark_eV": -12.4, "upper_mark_eV": -6.2}, "As 4p": {"electrons_per_atom": 4.3, "centre_eV": -2.36, "lower_mark_eV": -6.0, "upper_mark_eV": -0.6}}, "states_at_the_fermi_level_per_eV_per_atom": 0.13, "mean_states_per_eV_per_atom_in_ranges_from_the_fermi_level": {"−1.5 to 0 eV": 0.55, "−0.3 to 0 eV": 0.31, "0 to 0.3 eV": 0.048, "0 to 1.5 eV": 0.11}, "shares_at_the_fermi_level_percent": {"As 4p": 60, "Ba 5d": 37, "As 4s": 1, "the rest": 2}, "states_at_the_fermi_level_per_eV_per_atom_of_its_element": {"Ba 5d": 0.19, "Zn 3d": 0.001, "As 4s": 0.002, "As 4p": 0.15}}, "structure": {"cell": {"a": 4.097, "c": 23.391}, "sites": [["Ba", "4e", 0, 0, 0.1125], ["Zn", "4d", 0, 0.5, 0.25], ["As", "4c", 0, 0.5, 0], ["As", "4e", 0, 0, 0.3147]], "relaxed_in": "r²SCAN+rVV10", "starting_structure": "a calculated one from the Alexandria database"}, "ground_state": {"method": "r²SCAN+rVV10", "program": "our DFT code", "energy_above_hull_meV_per_atom": 59, "magnetic_order": "none"}, "notes_on_the_results": {"notes": ["Within 1.5 eV of the Fermi level the density of states, per eV and atom and averaged over about 0.1 eV, is highest (0.82) at −1.25 eV. Within 1.5 eV of the Fermi level it is lowest (0.041) at +0.15 eV.", "The remaining notes are on the crystal's structure and ground state.", "The ground state's bands, in r²SCAN+rVV10, touch or overlap only slightly, and that functional can close a real gap."]}, "run_times": {"this_property": ["Our DFT code, r²SCAN+rVV10 single point with density of states, 2 runs (8 atoms, 9×9×9 k-mesh, 16×16×16 k-mesh for the density of states): 33 to 34 s each on 16 vCPUs (AMD EPYC).", "Of these, the runs added for the analysis of the shells (methods run: r²SCAN+rVV10) used 9.1 vCPU-minutes.", "Of these, the runs added for the analysis of the Fermi level (methods run: r²SCAN+rVV10) used 8.8 vCPU-minutes.", "A calculation may also rest on runs that weren't added for it."]}}